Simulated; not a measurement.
{"material": "amorphous SiO₂/largely crystalline HfO₂ with an oxide layer of 75% Mo and 25% Te", "family": "dipole layers between amorphous silica and largely crystalline hafnia", "design": {"dopant": "Te", "codopant": "Mo", "share": 75}, "added_cations_1e14_per_cm2": {"Mo": 5.44, "Te": 1.81}, "method": "Learned potentials made this structure. NEP89 quenched the two films, and PET-MAD relaxed them, and then, with every mass set to 25 u, melted the middle of the stack at 5000 K, held it at 3200 K for 4.5 ps, cooled it to 1400 K in 9 ps and then to 100 K, and relaxed it. r²SCAN at 500 eV (PAW, Γ point, dipole correction) then relaxed it for up to 12 steps, towards 0.12 eV/Å. Atoms tagged 0 stayed where the potentials put them, and those tagged 2 moved as one body. The undoped stacks' and crystalline oxides' values were calculated beforehand in the DFT code, with the same PAW files. A threshold shift is the vacuum step of a blank, which is the same stack with a layer of HfO₂, less this stack's.", "check_against_measurements": "This method missed its check: for six elements, differences between mean shifts were 0.32 V off, where 0.25 was allowed and predicting no change gives 0.44. That supports a large change's direction, and not its size. The other quantities are unchecked. No measured shift was compared for Mo. No measured shift was compared for Te.", "limits": "There is no silicon channel, gate metal or fixed charge, and the layer was put at the interface by hand. The potentials have no explicit long-range electrostatics. PET-MAD's energies favour large dipoles more than r²SCAN's do, so it probably exaggerates differences between layers. The slab's free faces can set its gap. The melt's height is fixed by an assumed volume for each oxide, which the added thickness mostly repeats.", "note": "This is one small glass. Its step scatters from glass to glass by 0.6 to 1.2 V, depending on the layer, so only the mean of many is a prediction. A state's shares are as the DFT code divides it among the atoms, and another division would give other shares.", "zero_of_the_shifts": "The blank only adds HfO₂ to HfO₂, which should shift nothing, yet its vacuum step lies 0.26 ± 0.05 V from that of the stack with no layer, for an unknown cause. So the zero of these shifts is unsure by about that much, and those from the blank were mostly more negative than the measured ones.", "threshold_shift_of_all_cells_V": {"mean": -0.479, "standard_error": 0.072, "cells": 123, "mean_from_the_stack_with_no_layer": -0.195}, "r2SCAN": {"vacuum_step_hafnia_less_silica_eV": 0.264, "slab_gap_eV": 1.78, "highest_filled_state_shares": {"Si": 0.0, "O": 0.95, "Hf": 0.05, "Mo": 0.0, "Te": 0.0}, "lowest_empty_state_shares": {"Si": 0.0, "O": 0.36, "Hf": 0.04, "Mo": 0.6, "Te": 0.0}, "threshold_shift_V": -1.865, "largest_force_left_eV_per_angstrom": 0.083, "dopants": {"Mo": {"effective_coordination_number": 3.91, "oxygen_bond_angstrom": 1.785, "share_of_its_oxygens_on_Si": 0.08, "share_of_its_oxygens_on_Hf": 0.48}, "Te": {"effective_coordination_number": 3.11, "oxygen_bond_angstrom": 1.915, "share_of_its_oxygens_on_Si": 0.33, "share_of_its_oxygens_on_Hf": 0.33}}, "Si_O_Si_bridges": 46, "oxygens_on_one_Si": 4, "O_O_bonds": 0}, "structure_from_the_learned_potentials": {"cell_angstrom": [10.5, 10.5, 31.0], "elements": "Si Si Si Si O Si O O O O O O O O Si O Si O O O O Si Si O Si O Si Si O Si O Si O O Si O O Si Si O Si O O O Si O Si O O O O O O O O Si O O O Si O O O O O O Si O O O Si O O O O Hf Hf Hf O O Hf O Hf O Hf O O Hf O O Hf Hf O O Hf Hf O O Hf Hf O O O O Hf O O Hf O Hf O O Hf O O O O O O O Hf O O O O Hf Hf O O O O O Hf Hf O O O O O O O O Hf Hf Mo Mo O O O Te Mo O O Mo O Mo O O Te O O O O O O O O O O O O O O Mo", "tags": "101101010100101010011001100100000010100100011100110111110010110101011110122222222111122111122121111111221112212121212212111211212211122212122222111111111111111111111111111111", "positions_angstrom": [[5.704, 1.848, 12.022], [0.029, 0.477, 6.422], [3.533, 0.065, 11.834], [1.327, 1.132, 10.05], [0.359, 4.674, 5.783], [9.542, 2.655, 11.115], [9.82, 3.483, 7.805], [9.189, 1.254, 11.799], [0.684, 6.24, 7.992], [6.741, 0.65, 11.651], [0.181, 1.954, 5.77], [3.672, 9.9, 8.074], [9.938, 7.677, 10.096], [10.15, 7.222, 5.794], [4.578, 3.879, 9.747], [7.643, 7.976, 5.872], [10.287, 6.253, 9.341], [6.54, 6.491, 7.67], [8.519, 3.264, 5.502], [4.422, 10.183, 10.527], [2.742, 6.507, 11.783], [5.299, 6.483, 8.681], [2.772, 0.63, 7.472], [6.061, 2.827, 16.615], [8.203, 0.058, 11.348], [7.267, 3.893, 7.724], [9.726, 9.904, 8.943], [2.083, 5.115, 11.252], [4.418, 3.445, 8.173], [9.18, 8.419, 6.298], [9.658, 9.838, 5.622], [4.358, 3.107, 6.603], [4.987, 6.878, 5.591], [2.139, 1.494, 8.701], [0.372, 4.011, 13.439], [1.559, 10.446, 6.63], [3.088, 9.16, 12.542], [0.732, 6.16, 6.362], [6.57, 6.749, 6.081], [5.109, 7.956, 9.336], [3.713, 6.039, 6.254], [9.44, 8.628, 7.917], [3.912, 6.239, 7.858], [5.29, 2.76, 10.716], [3.946, 9.077, 9.448], [2.578, 8.422, 10.088], [8.556, 4.02, 8.679], [9.779, 0.637, 7.866], [4.426, 1.086, 12.69], [8.907, 6.678, 12.194], [2.232, 6.563, 5.861], [0.432, 2.442, 10.338], [5.449, 5.273, 9.758], [8.748, 9.217, 12.089], [8.424, 3.201, 10.075], [9.72, 7.986, 11.688], [7.074, 5.351, 5.431], [8.817, 5.601, 9.002], [9.692, 3.707, 12.335], [9.993, 3.36, 6.193], [0.708, 5.436, 10.428], [2.229, 0.89, 11.354], [3.708, 4.437, 5.906], [0.513, 10.213, 9.875], [3.584, 1.677, 6.514], [1.712, 4.296, 12.613], [7.146, 3.866, 6.099], [3.118, 4.236, 10.38], [8.374, 3.261, 14.992], [8.365, 10.184, 9.783], [2.264, 8.051, 11.664], [5.812, 2.971, 5.869], [0.919, 5.565, 21.996], [0.732, 6.694, 25.516], [7.735, 6.693, 25.509], [4.234, 0.075, 24.039], [5.984, 2.739, 25.139], [7.734, 0.076, 24.04], [5.984, 4.21, 23.746], [9.486, 6.738, 23.554], [9.483, 2.739, 25.146], [4.082, 3.533, 14.813], [4.258, 10.065, 19.538], [7.728, 0.135, 22.057], [2.447, 6.868, 21.432], [5.985, 6.737, 23.553], [9.485, 4.21, 23.755], [5.943, 5.102, 21.029], [3.106, 8.128, 17.544], [7.765, 5.341, 21.907], [4.355, 6.935, 18.71], [7.735, 5.324, 24.036], [7.73, 3.887, 25.566], [0.783, 0.162, 21.924], [0.734, 5.326, 24.042], [10.161, 8.255, 19.024], [3.55, 2.908, 18.115], [5.558, 1.198, 19.273], [5.62, 3.074, 18.629], [9.424, 0.664, 21.156], [8.963, 9.868, 19.676], [2.386, 0.672, 19.497], [2.481, 1.49, 23.556], [2.483, 9.463, 23.755], [9.088, 3.326, 19.414], [9.822, 5.013, 19.919], [5.921, 9.742, 20.749], [0.732, 0.077, 24.042], [5.986, 1.487, 23.556], [7.049, 8.611, 19.629], [2.48, 6.741, 23.558], [4.164, 5.669, 21.885], [4.234, 5.325, 24.038], [0.469, 7.028, 17.583], [4.236, 6.692, 25.512], [1.098, 1.897, 16.92], [9.483, 9.461, 23.75], [4.235, 3.884, 25.564], [3.636, 0.103, 17.446], [5.985, 9.459, 23.749], [6.15, 1.278, 21.338], [1.108, 4.193, 18.141], [6.032, 6.882, 19.993], [0.733, 1.444, 25.517], [7.994, 2.06, 20.585], [9.584, 6.215, 21.407], [2.484, 2.738, 25.142], [2.45, 3.404, 20.581], [7.732, 9.135, 25.567], [0.731, 9.136, 25.567], [8.633, 7.449, 20.175], [3.522, 8.259, 20.269], [2.134, 1.524, 21.346], [2.483, 7.989, 25.143], [4.235, 9.134, 25.566], [0.734, 3.887, 25.569], [3.997, 0.658, 21.578], [7.734, 1.444, 25.516], [7.189, 4.143, 19.245], [4.233, 1.442, 25.511], [2.484, 4.211, 23.753], [9.483, 1.49, 23.56], [5.984, 7.987, 25.139], [9.483, 7.988, 25.14], [5.754, 3.462, 14.946], [1.862, 0.517, 17.614], [2.59, 6.002, 19.634], [8.202, 8.044, 17.7], [6.294, 2.764, 13.238], [1.432, 5.865, 16.464], [3.044, 8.783, 15.895], [5.439, 8.793, 18.418], [0.642, 9.812, 18.067], [9.612, 2.31, 15.798], [0.075, 2.138, 20.367], [2.644, 4.194, 18.986], [5.869, 6.546, 17.133], [4.681, 4.866, 19.156], [8.344, 5.559, 13.614], [0.639, 7.75, 20.664], [8.396, 5.339, 17.064], [3.128, 5.583, 17.253], [1.896, 10.18, 15.74], [0.734, 8.167, 12.217], [5.476, 3.151, 20.96], [9.17, 2.594, 17.533], [0.531, 2.908, 14.586], [4.543, 8.939, 15.138], [2.146, 7.286, 15.222], [8.103, 7.033, 14.833], [10.198, 5.367, 14.137], [9.26, 0.707, 15.449], [6.292, 5.127, 14.924], [7.541, 6.728, 16.648]]}, "structure_after_r2SCAN": {"cell_angstrom": [10.5, 10.5, 31.0], "elements": "Si Si Si Si O Si O O O O O O O O Si O Si O O O O Si Si O Si O Si Si O Si O Si O O Si O O Si Si O Si O O O Si O Si O O O O O O O O Si O O O Si O O O O O O Si O O O Si O O O O Hf Hf Hf O O Hf O Hf O Hf O O Hf O O Hf Hf O O Hf Hf O O Hf Hf O O O O Hf O O Hf O Hf O O Hf O O O O O O O Hf O O O O Hf Hf O O O O O Hf Hf O O O O O O O O Hf Hf Mo Mo O O O Te Mo O O Mo O Mo O O Te O O O O O O O O O O O O O O Mo", "tags": "101101010100101010011001100100000010100100011100110111110010110101011110122222222111122111122121111111221112212121212212111211212211122212122222111111111111111111111111111111", "positions_angstrom": [[5.729, 1.848, 12.02], [0.029, 0.477, 6.422], [3.549, 0.072, 11.835], [1.332, 1.126, 10.052], [0.359, 4.674, 5.783], [9.548, 2.641, 11.107], [9.82, 3.483, 7.805], [9.188, 1.239, 11.78], [0.684, 6.24, 7.992], [6.738, 0.631, 11.625], [0.181, 1.954, 5.77], [3.672, 9.9, 8.074], [9.956, 7.683, 10.084], [10.15, 7.222, 5.794], [4.586, 3.877, 9.747], [7.643, 7.976, 5.872], [10.292, 6.251, 9.346], [6.54, 6.491, 7.67], [8.519, 3.264, 5.502], [4.428, 10.189, 10.521], [2.762, 6.516, 11.759], [5.299, 6.483, 8.681], [2.772, 0.63, 7.472], [6.198, 2.765, 16.61], [8.202, 0.042, 11.342], [7.267, 3.893, 7.724], [9.726, 9.904, 8.943], [2.097, 5.121, 11.244], [4.418, 3.445, 8.173], [9.18, 8.419, 6.298], [9.658, 9.838, 5.622], [4.358, 3.107, 6.603], [4.987, 6.878, 5.591], [2.139, 1.494, 8.701], [0.404, 3.986, 13.429], [1.559, 10.446, 6.63], [3.113, 9.162, 12.533], [0.732, 6.16, 6.362], [6.57, 6.749, 6.081], [5.112, 7.958, 9.333], [3.713, 6.039, 6.254], [9.44, 8.628, 7.917], [3.912, 6.239, 7.858], [5.302, 2.761, 10.711], [3.951, 9.081, 9.449], [2.582, 8.434, 10.081], [8.556, 4.02, 8.679], [9.779, 0.637, 7.866], [4.443, 1.096, 12.682], [8.954, 6.656, 12.172], [2.232, 6.563, 5.861], [0.432, 2.43, 10.322], [5.458, 5.272, 9.753], [8.755, 9.204, 12.076], [8.43, 3.194, 10.068], [9.737, 7.979, 11.684], [7.074, 5.351, 5.431], [8.817, 5.601, 9.002], [9.731, 3.684, 12.318], [9.993, 3.36, 6.193], [0.718, 5.433, 10.421], [2.24, 0.888, 11.349], [3.708, 4.437, 5.906], [0.514, 10.211, 9.868], [3.584, 1.677, 6.514], [1.738, 4.304, 12.6], [7.146, 3.866, 6.099], [3.126, 4.242, 10.366], [8.454, 3.185, 14.971], [8.364, 10.174, 9.775], [2.28, 8.058, 11.661], [5.812, 2.971, 5.869], [1.059, 5.54, 21.98], [0.87, 6.647, 25.501], [7.874, 6.647, 25.494], [4.373, 0.028, 24.023], [6.122, 2.693, 25.124], [7.873, 0.03, 24.025], [6.122, 4.163, 23.731], [9.625, 6.692, 23.538], [9.622, 2.692, 25.13], [4.226, 3.503, 14.847], [4.397, 10.009, 19.522], [7.864, 0.058, 22.038], [2.588, 6.809, 21.43], [6.124, 6.691, 23.538], [9.623, 4.164, 23.74], [6.078, 5.054, 21.036], [3.253, 8.058, 17.535], [7.9, 5.307, 21.892], [4.488, 6.876, 18.712], [7.873, 5.278, 24.021], [7.869, 3.84, 25.551], [0.93, 0.107, 21.907], [0.873, 5.28, 24.026], [10.31, 8.192, 18.996], [3.678, 2.862, 18.09], [5.677, 1.138, 19.251], [5.746, 3.022, 18.648], [9.564, 0.597, 21.158], [9.105, 9.774, 19.69], [2.525, 0.64, 19.466], [2.619, 1.444, 23.541], [2.622, 9.416, 23.74], [9.212, 3.243, 19.401], [9.978, 4.878, 19.983], [6.066, 9.681, 20.715], [0.871, 0.03, 24.026], [6.124, 1.44, 23.541], [7.189, 8.538, 19.598], [2.619, 6.694, 23.543], [4.292, 5.614, 21.866], [4.373, 5.279, 24.022], [0.631, 6.978, 17.547], [4.374, 6.645, 25.496], [1.192, 1.845, 16.864], [9.622, 9.415, 23.735], [4.373, 3.838, 25.549], [3.738, 0.022, 17.387], [6.123, 9.412, 23.734], [6.294, 1.203, 21.328], [1.232, 4.168, 18.107], [6.157, 6.826, 19.997], [0.872, 1.398, 25.501], [8.131, 1.991, 20.581], [9.719, 6.168, 21.383], [2.622, 2.692, 25.126], [2.568, 3.35, 20.556], [7.871, 9.089, 25.551], [0.869, 9.09, 25.552], [8.78, 7.309, 20.036], [3.662, 8.21, 20.252], [2.27, 1.475, 21.34], [2.621, 7.943, 25.128], [4.373, 9.087, 25.55], [0.873, 3.84, 25.554], [4.128, 0.597, 21.546], [7.873, 1.397, 25.5], [7.334, 4.092, 19.196], [4.372, 1.396, 25.495], [2.623, 4.165, 23.737], [9.622, 1.443, 23.544], [6.123, 7.941, 25.124], [9.622, 7.941, 25.124], [5.897, 3.423, 14.966], [1.984, 0.496, 17.612], [2.724, 5.948, 19.622], [8.306, 8.046, 17.617], [6.368, 2.744, 13.214], [1.59, 5.816, 16.437], [3.158, 8.752, 15.9], [5.58, 8.742, 18.4], [0.765, 9.789, 18.041], [9.708, 2.237, 15.777], [0.216, 2.045, 20.319], [2.765, 4.146, 18.97], [6.011, 6.482, 17.158], [4.802, 4.804, 19.154], [8.382, 5.56, 13.605], [0.771, 7.699, 20.625], [8.573, 5.344, 17.025], [3.269, 5.534, 17.23], [1.988, 10.115, 15.713], [0.752, 8.174, 12.203], [5.641, 3.089, 20.921], [9.259, 2.497, 17.503], [0.605, 2.873, 14.549], [4.631, 8.917, 15.088], [2.277, 7.238, 15.215], [8.188, 7.036, 14.79], [10.219, 5.332, 14.123], [9.358, 0.638, 15.416], [6.424, 5.1, 14.955], [7.658, 6.699, 16.618]]}, "run_times": ["melt and quench of 2 cells with the learned potential PET-MAD, 64 runs (174 atoms): 2,649 to 7,517 s each on 4 vCPUs (AMD EPYC, Intel Xeon).", "r²SCAN relaxation, 128 runs (174 atoms): 119 to 996 s each on 16 vCPUs (AMD EPYC, Intel Xeon).", "HSE06 single point, 4 runs (174 atoms): 611 to 1,104 s each on 16 vCPUs (AMD EPYC, Intel Xeon)."]}